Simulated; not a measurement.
{"formula": "Ba4AuTe3", "space_group": "Pmmm", "property": "Mössbauer parameters", "of": {"nucleus": "197Au"}, "method": {"name": "r²SCAN+rVV10", "program": "dft", "known_error": "Those of linear gold(I) were 11 to 38% too small, and those of square-planar gold(III) up to 1.9 mm/s off, most of all where the measured one is near zero. These runs use the DFT code's usual PAW data, as the ground state did."}, "notes": ["The hyperfine field rests on the calculated magnetic order, leaves out its orbital and dipolar parts, which can be as large, and isn't given as a value. It has hardly been tested at this nucleus, and may be several times off.", "Spin–orbit coupling is left out, which can move the gradients at and beside Au and Te. In our tests it moved some heavy elements' by next to nothing, and Bi's in Bi₂Se₃ by over half.", "The gradients are those of the magnetic state, whose order, uneven filling of the orbitals or slight distortion can give a site a gradient or an asymmetry that the structure's symmetry forbids.", "The line was fitted to shifts from −1.47 to +2.45 mm/s, so one outside that range may be further off."], "caution": "The crystal's structure or ground state is in some doubt; see the notes after the results.", "structure": {"cell": {"a": 4.893, "b": 6.953, "c": 9.825}, "sites": [["Ba", "1a", 0, 0, 0], ["Ba", "1c", 0, 0, 0.5], ["Ba", "2t", 0.5, 0.5, 0.2432], ["Au", "1e", 0, 0.5, 0], ["Te", "1g", 0, 0.5, 0.5], ["Te", "2s", 0.5, 0, 0.2493]], "relaxed_in": "r²SCAN+rVV10", "starting_structure": "a calculated one from the Open Quantum Materials Database"}, "values": {"sites": {"Au": {"isomer_shift_mm_per_s": null, "quadrupole_splitting_mm_per_s": 1.3, "Vzz_1e21_V_per_m2": 12.2, "asymmetry": 0.08, "Vzz_axis": "along c", "contact_hyperfine_field_T": null}}}, "ground_state": {"method": "r²SCAN+rVV10", "program": "dft", "energy_above_hull_meV_per_atom": 93, "magnetic_order": "ferromagnetic", "kind_of_order_is_decided_in_this_method": false}, "notes_on_the_results": {"notes": ["The parameters are for atoms at rest. Velocities are for the γ ray of 77.3 keV. The splitting has the sign of eQVzz, for the ground level's tabulated quadrupole moment Q of +547 mb (Stone, IAEA, INDC(NDS)-0833, 2021).", "At Au the isomer shift comes out as +8.01 mm/s.", "At Au, a coarser mesh of k-points changes the quadrupole splitting by 0.07 mm/s.", "At Au the calculation gives a contact hyperfine field of −59.8 T, counted as positive along the crystal's net spin moment.", "By Löwdin's projections in the DFT code, Au's d orbitals hold 9.77 electrons, and dxy + dx²−y² − (dxz + dyz)/2 − dz² is 0.00, with z along the axis of Vzz. These counts move charge from anions to cations, so they compare only between sites with like neighbours, and to about 0.03 electron. A positive imbalance makes Vzz more positive, but uneven p orbitals, which aren't counted, often outweigh it.", "The isomer shift is against a source in Pt, from the density at the nucleus by a straight line that is fitted to the measured shifts of 12 sites. It misses those by nearly a fifth of their range, so the shift isn't given as a value.", "The remaining notes are on the crystal's structure and ground state.", "The crystal's relaxation began in space group Pm with 8 atoms in the primitive cell, and ended within 0.03 Å of the higher symmetry of space group Pmmm.", "The magnetic order is undecided, since no order with opposed spins was tried. DFT often gives a metal weak moments that the real one lacks, so this one's may not be real."]}, "run_times": {"this_property": ["r²SCAN+rVV10 single point with electric field gradients (8 atoms, 1,176 k-points, spin-polarised): 4.6 min on 16 vCPUs (Intel Xeon).", "r²SCAN+rVV10 single point with electric field gradients on a coarser k-mesh as a check (8 atoms, 560 k-points, spin-polarised): 1.8 min on 16 vCPUs (Intel Xeon).", "r²SCAN+rVV10 single point (8 atoms, 240 k-points, spin-polarised): 9.4 min on 16 vCPUs (Intel Xeon).", "Together these used 4.2 vCPU-hours."]}}